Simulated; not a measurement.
{"material": "amorphous SiO₂/largely crystalline HfO₂ with an oxide layer of 75% Sn and 25% Y", "family": "dipole layers between amorphous silica and largely crystalline hafnia", "design": {"dopant": "Sn", "codopant": "Y", "share": 25}, "added_cations_1e14_per_cm2": {"Sn": 5.44, "Y": 1.81}, "method": "Learned potentials made this structure. NEP89 quenched the two films, and PET-MAD relaxed them, and then, with every mass set to 25 u, melted the middle of the stack at 5000 K, held it at 3200 K for 4.5 ps, cooled it to 1400 K in 9 ps and then to 100 K, and relaxed it. r²SCAN at 500 eV (PAW, Γ point, dipole correction) then relaxed it for up to 12 steps, towards 0.12 eV/Å. Atoms tagged 0 stayed where the potentials put them, and those tagged 2 moved as one body. The undoped stacks' and crystalline oxides' values were calculated beforehand in the DFT code, with the same PAW files. A threshold shift is the vacuum step of a blank, which is the same stack with a layer of HfO₂, less this stack's.", "check_against_measurements": "This method missed its check: for six elements, differences between mean shifts were 0.32 V off, where 0.25 was allowed and predicting no change gives 0.44. That supports a large change's direction, and not its size. The other quantities are unchecked. No measured shift was compared for Sn. Measured with Y alone, in other stacks: −0.14 V for 0.1 nm of its oxide, and −0.22 V for 0.7 nm (Zheng et al., IEEE Transactions on Electron Devices, 2022).", "limits": "There is no silicon channel, gate metal or fixed charge, and the layer was put at the interface by hand. The potentials have no explicit long-range electrostatics. PET-MAD's energies favour large dipoles more than r²SCAN's do, so it probably exaggerates differences between layers. The slab's free faces can set its gap. The melt's height is fixed by an assumed volume for each oxide, which the added thickness mostly repeats.", "note": "This is one small glass. Its step scatters from glass to glass by 0.6 to 1.2 V, depending on the layer, so only the mean of many is a prediction. A state's shares are as the DFT code divides it among the atoms, and another division would give other shares.", "zero_of_the_shifts": "The blank only adds HfO₂ to HfO₂, which should shift nothing, yet its vacuum step lies 0.26 ± 0.05 V from that of the stack with no layer, for an unknown cause. So the zero of these shifts is unsure by about that much, and those from the blank were mostly more negative than the measured ones. This layer's mean shift is negative from the blank and positive from the stack with no layer, so the calculation doesn't show which way it moves a threshold.", "threshold_shift_of_all_cells_V": {"mean": -0.056, "standard_error": 0.067, "cells": 123, "mean_from_the_stack_with_no_layer": 0.187}, "r2SCAN": {"vacuum_step_hafnia_less_silica_eV": -1.701, "slab_gap_eV": 3.333, "highest_filled_state_shares": {"O": 0.96, "Si": 0.0, "Hf": 0.04, "Sn": 0.0, "Y": 0.0}, "lowest_empty_state_shares": {"O": 0.6, "Si": 0.01, "Hf": 0.08, "Sn": 0.29, "Y": 0.02}, "threshold_shift_V": 0.141, "largest_force_left_eV_per_angstrom": 0.082, "dopants": {"Sn": {"effective_coordination_number": 4.92, "oxygen_bond_angstrom": 2.021, "share_of_its_oxygens_on_Si": 0.22, "share_of_its_oxygens_on_Hf": 0.65}, "Y": {"effective_coordination_number": 5.06, "oxygen_bond_angstrom": 2.282, "share_of_its_oxygens_on_Si": 0.54, "share_of_its_oxygens_on_Hf": 0.46}}, "Si_O_Si_bridges": 42, "oxygens_on_one_Si": 12, "O_O_bonds": 0}, "structure_from_the_learned_potentials": {"cell_angstrom": [10.5, 10.5, 29.0], "elements": "O O Si O O O O Si Si O O Si O O O Si O O Si Si Si O O Si O O O Si O O Si Si O O O O O Si Si O O O Si Si O O Si O O Si O O O O O O O O O Si O Si Si O O O O Si Si O O Si O Hf O Hf O Hf Hf O O Hf Hf O O O O Hf O O O O O O O Hf O Hf O Hf O Hf O O Hf O O Hf O O O Hf O Hf O O O O O Hf O O O Hf O O O O Hf Hf O Hf Hf Hf O O O Hf O O O O O Hf O Sn O O O Sn Sn O O Y O O O O O Sn O Sn O O O Y Sn", "tags": "01110100010100111001001000001100110001001010111011101010000110101111011111221112112122221122211211111212211122222222111112111212122112122221122211111111111111111111111", "positions_angstrom": [[2.293, 9.936, 7.07], [7.62, 0.742, 10.093], [8.606, 6.655, 16.645], [2.771, 5.236, 10.726], [10.026, 10.475, 7.275], [9.592, 8.333, 11.404], [7.614, 9.796, 5.967], [3.198, 8.731, 6.476], [0.568, 2.601, 8.543], [5.138, 2.217, 12.428], [9.346, 1.275, 5.178], [4.208, 1.678, 11.252], [1.461, 1.271, 8.551], [9.196, 4.045, 5.31], [7.036, 4.325, 13.087], [6.474, 6.143, 9.675], [6.315, 9.995, 14.934], [6.15, 9.936, 8.122], [1.002, 10.329, 7.97], [7.862, 4.435, 11.741], [3.392, 6.002, 7.352], [3.493, 7.612, 7.629], [8.84, 5.868, 11.865], [0.441, 7.893, 5.676], [5.853, 1.203, 6.16], [0.282, 7.858, 7.317], [1.754, 5.787, 7.419], [6.083, 5.442, 6.618], [7.466, 7.351, 10.147], [4.97, 0.489, 10.391], [0.398, 6.431, 8.128], [9.341, 2.633, 6.099], [7.056, 4.767, 10.334], [3.812, 2.87, 10.195], [2.081, 8.043, 5.404], [0.166, 2.857, 7.001], [4.703, 9.292, 5.994], [3.001, 4.092, 9.564], [6.062, 10.117, 6.506], [10.09, 9.16, 5.094], [3.176, 7.277, 12.053], [6.029, 2.026, 8.621], [4.009, 5.948, 11.544], [9.2, 10.286, 5.87], [0.615, 9.534, 9.398], [1.478, 3.744, 9.185], [2.142, 0.052, 12.853], [9.614, 5.577, 7.532], [9.826, 0.565, 11.244], [3.213, 8.0, 13.529], [9.696, 2.376, 9.348], [6.267, 6.156, 8.061], [4.429, 5.073, 12.777], [4.55, 5.86, 6.151], [2.79, 1.129, 11.842], [10.116, 6.56, 5.164], [7.469, 5.895, 5.844], [5.995, 3.833, 6.622], [8.076, 2.392, 7.079], [6.19, 0.588, 9.329], [8.046, 6.961, 15.175], [9.087, 5.544, 5.955], [8.871, 1.692, 10.55], [3.85, 4.76, 8.322], [1.254, 9.494, 11.954], [0.919, 4.803, 13.166], [5.061, 6.416, 10.43], [0.027, 9.647, 10.907], [6.465, 2.39, 7.104], [8.558, 2.972, 11.504], [0.452, 6.496, 9.697], [8.21, 7.424, 11.593], [6.616, 1.959, 20.041], [5.294, 3.601, 13.892], [4.729, 0.604, 21.896], [8.221, 1.866, 23.475], [3.157, 2.023, 20.086], [2.733, 8.535, 18.809], [1.204, 5.868, 19.754], [6.467, 3.017, 23.904], [5.896, 7.714, 16.624], [6.574, 8.791, 18.471], [9.967, 4.451, 22.373], [2.955, 7.802, 16.867], [4.728, 5.854, 21.891], [9.974, 0.575, 23.849], [1.218, 0.609, 21.892], [4.723, 7.113, 23.472], [10.098, 10.071, 20.107], [8.076, 10.288, 18.466], [9.976, 8.266, 23.902], [8.224, 8.582, 22.089], [4.726, 8.58, 22.084], [1.797, 2.022, 17.933], [1.222, 4.47, 18.297], [4.722, 1.866, 23.475], [2.418, 5.557, 15.835], [3.123, 3.427, 18.625], [4.776, 2.442, 18.096], [1.314, 0.635, 16.09], [5.511, 4.934, 15.595], [1.218, 1.866, 23.474], [0.788, 7.564, 18.677], [1.218, 3.333, 22.082], [1.22, 7.117, 23.469], [1.508, 10.07, 18.232], [3.014, 4.675, 20.236], [8.425, 1.254, 19.778], [6.478, 0.576, 23.847], [4.721, 3.328, 22.08], [2.97, 5.824, 23.834], [9.974, 9.703, 22.376], [8.217, 5.859, 21.892], [2.969, 4.447, 22.37], [8.218, 3.332, 22.084], [1.212, 5.857, 21.889], [3.054, 9.967, 20.24], [4.442, 5.22, 18.078], [4.682, 7.988, 18.848], [9.965, 9.458, 18.079], [5.354, 10.406, 17.927], [2.971, 8.264, 23.9], [2.847, 7.081, 20.166], [4.992, 0.934, 19.748], [9.888, 5.079, 20.22], [6.472, 5.824, 23.848], [0.393, 9.127, 16.172], [6.471, 8.266, 23.906], [4.763, 6.247, 19.853], [6.477, 9.699, 22.378], [8.229, 0.608, 21.894], [1.445, 0.89, 19.792], [7.992, 5.569, 19.682], [6.47, 4.451, 22.375], [7.889, 5.506, 17.597], [9.969, 3.018, 23.902], [2.971, 0.574, 23.842], [8.223, 7.114, 23.476], [2.97, 3.015, 23.9], [6.347, 4.652, 20.166], [6.803, 7.14, 19.729], [1.223, 8.583, 22.078], [9.968, 5.825, 23.844], [2.974, 9.699, 22.375], [0.561, 2.822, 15.808], [4.346, 6.376, 16.307], [7.201, 7.936, 12.735], [4.498, 7.455, 14.397], [3.241, 0.341, 16.08], [5.142, 0.62, 16.053], [10.381, 2.917, 17.783], [1.738, 7.559, 14.061], [3.432, 3.069, 14.612], [0.816, 6.387, 11.794], [8.53, 7.973, 17.65], [10.318, 2.169, 19.778], [10.144, 6.163, 16.404], [3.367, 9.591, 13.391], [10.06, 0.865, 17.243], [1.757, 3.998, 14.688], [6.022, 2.318, 15.546], [6.518, 8.082, 14.634], [6.251, 9.808, 20.266], [8.406, 2.975, 18.266], [1.295, 0.648, 14.077], [6.381, 3.68, 17.264], [1.207, 7.283, 15.984]]}, "structure_after_r2SCAN": {"cell_angstrom": [10.5, 10.5, 29.0], "elements": "O O Si O O O O Si Si O O Si O O O Si O O Si Si Si O O Si O O O Si O O Si Si O O O O O Si Si O O O Si Si O O Si O O Si O O O O O O O O O Si O Si Si O O O O Si Si O O Si O Hf O Hf O Hf Hf O O Hf Hf O O O O Hf O O O O O O O Hf O Hf O Hf O Hf O O Hf O O Hf O O O Hf O Hf O O O O O Hf O O O Hf O O O O Hf Hf O Hf Hf Hf O O O Hf O O O O O Hf O Sn O O O Sn Sn O O Y O O O O O Sn O Sn O O O Y Sn", "tags": "01110100010100111001001000001100110001001010111011101010000110101111011111221112112122221122211211111212211122222222111112111212122112122221122211111111111111111111111", "positions_angstrom": [[2.293, 9.936, 7.07], [7.656, 0.74, 10.089], [9.002, 6.722, 16.366], [2.857, 5.253, 10.692], [10.026, 10.475, 7.275], [9.732, 8.307, 11.361], [7.614, 9.796, 5.967], [3.198, 8.731, 6.476], [0.568, 2.601, 8.543], [5.223, 2.209, 12.341], [9.346, 1.275, 5.178], [4.278, 1.686, 11.167], [1.461, 1.271, 8.551], [9.196, 4.045, 5.31], [7.087, 4.441, 12.856], [6.651, 6.06, 9.617], [6.669, 10.062, 14.705], [6.15, 9.936, 8.122], [1.002, 10.329, 7.97], [8.048, 4.423, 11.6], [3.392, 6.002, 7.352], [3.493, 7.612, 7.629], [9.014, 5.838, 11.772], [0.441, 7.893, 5.676], [5.853, 1.203, 6.16], [0.282, 7.858, 7.317], [1.754, 5.787, 7.419], [6.083, 5.442, 6.618], [7.647, 7.285, 10.015], [5.007, 0.457, 10.36], [0.398, 6.431, 8.128], [9.341, 2.633, 6.099], [7.356, 4.682, 10.128], [3.89, 2.892, 10.14], [2.081, 8.043, 5.404], [0.166, 2.857, 7.001], [4.703, 9.292, 5.994], [3.017, 4.085, 9.548], [6.062, 10.117, 6.506], [10.09, 9.16, 5.094], [3.412, 7.312, 11.904], [6.029, 2.026, 8.621], [4.128, 5.885, 11.522], [9.2, 10.286, 5.87], [0.67, 9.503, 9.366], [1.487, 3.729, 9.21], [2.3, 0.043, 12.711], [9.614, 5.577, 7.532], [9.897, 0.527, 11.219], [3.493, 8.052, 13.363], [9.697, 2.36, 9.332], [6.267, 6.156, 8.061], [4.36, 5.019, 12.823], [4.55, 5.86, 6.151], [2.837, 1.172, 11.704], [10.116, 6.56, 5.164], [7.469, 5.895, 5.844], [5.995, 3.833, 6.622], [8.076, 2.392, 7.079], [6.23, 0.585, 9.314], [8.478, 7.131, 14.909], [9.087, 5.544, 5.955], [8.928, 1.654, 10.551], [3.85, 4.76, 8.322], [1.381, 9.464, 11.877], [1.125, 4.854, 13.07], [5.308, 6.209, 10.507], [0.12, 9.63, 10.873], [6.465, 2.39, 7.104], [8.688, 2.92, 11.545], [0.491, 6.497, 9.691], [8.38, 7.37, 11.46], [7.066, 2.043, 19.71], [5.496, 3.597, 13.767], [5.191, 0.727, 21.598], [8.683, 1.989, 23.177], [3.583, 2.14, 19.809], [3.21, 8.645, 18.535], [1.67, 5.961, 19.467], [6.929, 3.14, 23.606], [6.3, 7.735, 16.382], [7.004, 8.86, 18.2], [10.429, 4.574, 22.075], [3.398, 7.889, 16.622], [5.19, 5.977, 21.593], [10.436, 0.698, 23.551], [1.68, 0.732, 21.594], [5.185, 7.236, 23.174], [10.536, 10.166, 19.845], [8.49, 10.342, 18.185], [10.438, 8.39, 23.604], [8.686, 8.705, 21.791], [5.188, 8.704, 21.786], [2.227, 2.11, 17.658], [1.674, 4.546, 18.036], [5.184, 1.989, 23.177], [2.795, 5.624, 15.662], [3.561, 3.512, 18.336], [5.191, 2.496, 17.804], [1.7, 0.722, 15.915], [5.884, 4.978, 15.368], [1.68, 1.989, 23.176], [1.253, 7.616, 18.312], [1.68, 3.456, 21.785], [1.682, 7.24, 23.171], [1.93, 10.144, 17.982], [3.469, 4.785, 19.943], [8.874, 1.339, 19.472], [6.94, 0.698, 23.549], [5.183, 3.451, 21.782], [3.432, 5.947, 23.536], [10.436, 9.826, 22.078], [8.679, 5.982, 21.594], [3.431, 4.57, 22.072], [8.68, 3.455, 21.787], [1.674, 5.98, 21.591], [3.522, 10.093, 19.949], [4.871, 5.292, 17.819], [5.133, 8.078, 18.596], [10.372, 9.519, 17.835], [5.747, 10.461, 17.659], [3.433, 8.387, 23.602], [3.287, 7.19, 19.876], [5.424, 1.027, 19.464], [10.342, 5.211, 19.912], [6.934, 5.947, 23.55], [0.764, 9.206, 15.968], [6.933, 8.388, 23.608], [5.212, 6.333, 19.57], [6.939, 9.822, 22.08], [8.691, 0.731, 21.596], [1.877, 0.996, 19.508], [8.437, 5.658, 19.373], [6.932, 4.574, 22.077], [8.249, 5.58, 17.287], [10.431, 3.141, 23.604], [3.433, 0.698, 23.545], [8.685, 7.237, 23.178], [3.432, 3.138, 23.602], [6.797, 4.747, 19.865], [7.246, 7.222, 19.451], [1.685, 8.706, 21.78], [10.43, 5.948, 23.546], [3.436, 9.822, 22.077], [0.87, 2.907, 15.6], [4.721, 6.423, 16.053], [7.324, 7.92, 12.529], [4.813, 7.523, 14.184], [3.607, 0.31, 15.831], [5.487, 0.68, 15.803], [10.798, 3.037, 17.55], [2.039, 7.604, 13.937], [3.703, 3.046, 14.691], [1.0, 6.469, 11.754], [8.966, 7.999, 17.427], [10.762, 2.292, 19.541], [10.522, 6.188, 16.141], [3.593, 9.641, 13.173], [10.464, 0.964, 17.117], [2.092, 4.085, 14.519], [6.39, 2.357, 15.298], [6.844, 8.149, 14.432], [6.696, 9.907, 19.981], [8.836, 3.105, 18.037], [1.508, 0.671, 13.941], [6.81, 3.738, 17.01], [1.59, 7.351, 15.882]]}, "run_times": ["melt and quench of 2 cells with the learned potential PET-MAD, 64 runs (167 atoms): 2,192 to 5,399 s each on 4 vCPUs (AMD EPYC, Intel Xeon).", "r²SCAN relaxation, 127 runs (167 atoms): 117 to 1,279 s each on 16 vCPUs (AMD EPYC, Intel Xeon).", "HSE06 single point, 4 runs (167 atoms): 496 to 995 s each on 16 vCPUs (AMD EPYC, Intel Xeon)."]}